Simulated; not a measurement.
{"formula": "Pd2InSn", "space_group": "Pmmn", "property": "Mössbauer parameters", "of": {"nucleus": "119Sn"}, "method": {"name": "r²SCAN", "program": "dft", "known_error": "In our tests its isomer shifts missed 27 measured ones by 0.12 mm/s on average, and its splittings were typically a quarter off, and too large for tin(II)."}, "notes": ["The parameters are for atoms at rest. Velocities are for the γ ray of 23.87 keV. The splitting has the sign of eQVzz, for the excited level's tabulated quadrupole moment Q of −132 mb (Stone, IAEA, INDC(NDS)-0833, 2021).", "The isomer shift is against CaSnO₃ or SnO₂, from the density at the nucleus by a straight line that is fitted to the measured shifts of 27 sites. How well it ranks similar crystals hasn't been tested.", "Spin–orbit coupling is left out, which can move the gradients at and beside In and Sn. In our tests it moved some heavy elements' by next to nothing, and Bi's in Bi₂Se₃ by over half."], "structure": {"origin_choice": 2, "cell": {"a": 4.049, "b": 5.583, "c": 7.136}, "sites": [["Pd", "4e", 0.25, 0.5002, 0.2443], ["In", "2a", 0.25, 0.25, 0.5783], ["Sn", "2b", 0.25, 0.75, 0.9173]], "relaxed_in": "r²SCAN", "starting_structure": "a calculated one from the Alexandria database"}, "values": {"sites": {"Sn": {"isomer_shift_mm_per_s": 2.0, "quadrupole_splitting_mm_per_s": -0.66, "Vzz_1e21_V_per_m2": 7.89, "asymmetry": 0.27, "Vzz_axis": "along b"}}}, "ground_state": {"method": "r²SCAN", "program": "dft", "energy_above_hull_meV_per_atom": 46, "magnetic_order": "none"}, "notes_on_the_results": {"notes": ["By Löwdin's projections, Sn's valence shell holds 1.48 s and 2.46 p electrons, of which the p orbital along the axis of Vzz holds 0.77 electrons, and the two across it 0.85 each on average. These counts move charge from anions to cations, so they compare only between sites with like neighbours, and to about 0.03 electron. In our tests an imbalance of under 0.2 electron followed the gradient poorly. In a few test crystals an s electron was worth about +3.6 mm/s of shift, and a p electron −0.4.", "The remaining notes are on the crystal's structure and ground state.", "The crystal's relaxation began in space group P2_1/m with 8 atoms in the primitive cell, and ended within 0.03 Å of the higher symmetry of space group Pmmn.", "Another structure of this formula, one from Alexandria in space group P2_1/c, lies 22 meV per atom below the crystal."]}, "run_times": {"this_property": ["r²SCAN single point with electric field gradients, 2 runs (8 atoms): 22 s (2,400 k-points) and 33 s (1,120 k-points) on 16 vCPUs.", "r²SCAN single point (8 atoms, 540 k-points): 16 s on 16 vCPUs (Intel Xeon).", "Together these used 19 vCPU-minutes."]}}